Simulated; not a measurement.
{"formula": "C2H8ClNS", "space_group": "P2_1/c", "property": "orbital make-up of the electronic states", "method": {"name": "r²SCAN+rVV10, with Löwdin's projections of the states", "program": "our DFT code", "known_error": "In our tests on 61 crystals, our DFT code and VASP agreed within 0.05 eV on a centre and 1 point on a share nine times in ten, but another choice of orbitals often changes a share by 10 to 60% of itself, and typically moves a centre by 0.1 eV, or by 0.3 for an early metal's d and 0.7 for a metal's p."}, "notes": ["Our DFT code projects the states on free atoms' orbitals, made orthogonal by Löwdin's method, and our own script averages over energy, so counts and shares are approximate.", "A shell's centre is the mean energy of the middle 80% of its filled states, over all its element's atoms, and its marks are the means around their 10% and 90% points. Its count includes its share of the bonds, so a formally empty shell has one too.", "What a shell has below the lowest energy that is counted, as in the 2s bands of N, O and F, is left out, so its count can be short.", "Energies are from the valence-band top, and states are counted down to −12 eV. A shell may have gaps between its marks, so its centre is a mean and needn't be a level. Weight in a distant band can pull a mark far out, and the centre too.", "The shares of the highest filled and the lowest empty state are means over any states that are degenerate with them. Those within 0.3 eV can differ, since a flatter band nearby can outweigh that state.", "The rest of the states lies in shells that aren't named, such as most elements' outer s, or in no orbital, as between the atoms.", "The remaining notes are on the crystal's structure and ground state.", "In a crystal of molecules, the gap in r²SCAN+rVV10 was typically 35 to 45% narrower than by G₀W₀ in our tests."], "values": {"filled_shells": {"C 2p": {"electrons_per_atom": 2.9, "centre_eV": -5.16, "lower_mark_eV": -8.4, "upper_mark_eV": -2.9}, "H 1s": {"electrons_per_atom": 0.6, "centre_eV": -5.85, "lower_mark_eV": -9.5, "upper_mark_eV": -3.0}, "N 2p": {"electrons_per_atom": 3.8, "centre_eV": -7.56, "lower_mark_eV": -8.9, "upper_mark_eV": -4.0}, "S 3p": {"electrons_per_atom": 4.3, "centre_eV": -2.1, "lower_mark_eV": -5.6, "upper_mark_eV": -0.1}, "Cl 3p": {"electrons_per_atom": 5.7, "centre_eV": -1.1, "lower_mark_eV": -1.8, "upper_mark_eV": -0.9}}, "shares_within_0.3_eV_of_the_valence_band_top_percent": {"S 3p": 81, "Cl 3p": 10, "C 2p": 4, "H 1s": 3, "the rest": 2}, "shares_within_0.3_eV_of_the_conduction_band_bottom_percent": {"H 1s": 32, "S 3p": 23, "C 2p": 9, "N 2p": 1, "Cl 3p": 1, "the rest": 34}, "shares_of_the_highest_filled_state_percent": {"S 3p": 88, "C 2p": 5, "Cl 3p": 3, "H 1s": 2, "N 2p": 1, "the rest": 2}, "shares_of_the_lowest_empty_state_percent": {"H 1s": 43, "S 3p": 11, "C 2p": 7, "N 2p": 1, "the rest": 37}}, "structure": {"cell": {"a": 7.709, "b": 8.264, "c": 8.628, "beta": 102.21}, "sites": [["C", "4e", 0.1738, -0.0089, 0.2098], ["C", "4e", 0.1883, 0.5399, 0.8848], ["H", "4e", 0.0621, 0.5877, 0.9022], ["H", "4e", 0.0644, 0.0743, 0.1663], ["H", "4e", 0.1504, 0.6208, 0.6415], ["H", "4e", 0.2161, 0.0719, 0.4531], ["H", "4e", 0.3091, 0.6912, 0.3853], ["H", "4e", 0.3256, 0.0807, 0.0559], ["H", "4e", 0.3542, 0.1799, 0.2296], ["H", "4e", 0.4494, -0.0031, 0.2192], ["N", "4e", 0.3377, 0.0661, 0.1778], ["S", "4e", 0.3688, 0.6753, 0.9717], ["Cl", "4e", 0.2701, 0.0905, 0.8078]], "relaxed_in": "r²SCAN+rVV10", "starting_structure": "a measured one from the Crystallography Open Database"}, "ground_state": {"method": "r²SCAN+rVV10", "program": "our DFT code", "energy_above_hull_meV_per_atom": 77, "magnetic_order": "none"}, "run_times": {"this_property": ["Our DFT code, r²SCAN+rVV10 single point with density of states (52 atoms, 36 k-points, 392-point k-mesh for the density of states): 61 s on 16 vCPUs (AMD EPYC)."]}}